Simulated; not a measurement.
{"formula": "C13H5Cl4N2S", "space_group": "P-1", "property": "Bader charges", "method": {"name": "r²SCAN+rVV10, with Bader's analysis of the density", "program": "our DFT code", "known_error": "In our tests on over 100 crystals, our DFT code's and VASP's mean charges of an element differed by 0.01 e in the median, and by about 0.3 e at most, in perchlorates, where our DFT code's match a calculation with all the electrons."}, "notes": ["Sites are numbered by element in the order of the structure's list, and are given only where an element's atoms differ by 0.05 e or more.", "A Bader charge is not an oxidation state: in a salt it's usually smaller, and in an alloy it also counts how the atoms share the space.", "Our own script averages the atoms' charges, and gives any maximum of the density on a bond between two like atoms of a non-metal or metalloid to those atoms.", "The remaining notes are on the crystal's structure and ground state.", "r²SCAN+rVV10 can choose the wrong magnetic order, or give one to a crystal that really has none."], "caution": "The crystal's structure or ground state is in some doubt; see the notes after the results.", "values": {"mean_charges_e": {"C": 0.16, "H": 0.07, "N": -1.3, "S": 0.95, "Cl": -0.18}, "charges_of_unlike_sites_e": {"C1": -0.03, "C2": 0.14, "C3": -0.04, "C4": 0.16, "C5": -0.04, "C6": 0.61, "C7": -0.02, "C8": 0.18, "C9": 1.18, "C10": -0.03, "C11": -0.17, "C12": -0.04, "C13": 0.15, "N1": -1.24, "N2": -1.36}, "mean_basin_volumes_Å3": {"C": 9.2, "H": 6.8, "N": 15.2, "S": 22.9, "Cl": 28.7}}, "structure": {"cell": {"a": 6.627, "b": 8.251, "c": 13.26, "alpha": 71.57, "beta": 84.74, "gamma": 69.64}, "sites": [["C", "2i", 0.1601, 0.3616, 0.166], ["C", "2i", 0.1749, 0.0921, 0.666], ["C", "2i", 0.1801, 0.2663, 0.2737], ["C", "2i", 0.1887, 0.012, 0.7758], ["C", "2i", 0.2142, 0.2697, 0.0905], ["C", "2i", 0.2367, 0.9844, 0.5962], ["C", "2i", 0.2551, 0.0766, 0.3068], ["C", "2i", 0.2641, 0.822, 0.8206], ["C", "2i", 0.2776, 0.9732, 0.4212], ["C", "2i", 0.2885, 0.0807, 0.1229], ["C", "2i", 0.3113, 0.7936, 0.6435], ["C", "2i", 0.3089, 0.9849, 0.2303], ["C", "2i", 0.3242, 0.7146, 0.7532], ["H", "2i", 0.1028, 0.5085, 0.1414], ["H", "2i", 0.1387, 0.3369, 0.3331], ["H", "2i", 0.1998, 0.3456, 0.0065], ["H", "2i", 0.3297, 0.0081, 0.0644], ["H", "2i", 0.366, 0.8379, 0.2568], ["N", "2i", 0.2208, 0.0687, 0.4898], ["N", "2i", 0.3537, 0.793, 0.4421], ["S", "2i", 0.3889, 0.6559, 0.5619], ["Cl", "2i", 0.083, 0.3231, 0.6128], ["Cl", "2i", 0.1121, 0.1438, 0.8588], ["Cl", "2i", 0.2841, 0.7241, 0.9551], ["Cl", "2i", 0.4156, 0.4814, 0.8029]], "relaxed_in": "r²SCAN+rVV10", "starting_structure": "a measured one from the Crystallography Open Database"}, "ground_state": {"method": "r²SCAN+rVV10", "program": "our DFT code", "energy_above_hull_meV_per_atom": 308, "magnetic_order": "ferromagnetic", "kind_of_order_is_decided_in_this_method": false}, "notes_on_the_results": {"notes": ["The remaining notes are on the crystal's structure and ground state.", "The magnetic order is undecided, since a rougher run with opposed spins, which are slight within the atomic spheres, ended near or below parallel spins and wasn't followed up.", "Where a spin is spread over several atoms, as here, the gap in r²SCAN+rVV10 was typically about half of HSE06's in our tests."]}, "run_times": {"this_property": ["Our DFT code, r²SCAN+rVV10 single point with Bader charges (50 atoms, 90 k-points, spin-polarised): 1.9 min on 16 vCPUs (AMD EPYC)."]}}